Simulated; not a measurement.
{"property": "core-level binding energies and their shifts (XPS)", "molecule": "In(iPr-fmd)3", "molecule_name": "tris(N,N'-diisopropylformamidinato)indium", "structure_from": "One conformer of a single free molecule, which r²SCAN+rVV10 in our DFT code relaxed from the learned potential OrbMol's. Some such vapours are largely dimers, and some of these compounds may never have been made.", "series": ["Core levels of compounds of In, as free molecules, changing the ligands", "Core levels of the compounds M(iPr-fmd)3, as free molecules, changing the central atom M"], "definition": "A binding energy is the energy that takes one electron out of that atom's core shell, with the other electrons relaxed and the nuclei held, as in the main line of an X-ray photoelectron spectrum (XPS). It counts from the vacuum level. A shift is this line less the other, so that a positive one is a higher binding energy. Its initial-state part is the change in the depth of the shell's Kohn–Sham level without a hole, and its final-state part is the rest, which is negative where the hole is better screened. Satellites, multiplets and vibrations are left out.", "method": "Plane-wave PAW DFT in VASP 6.6.1, in r²SCAN, HSE06, RPBE and PBEsol, all on that one structure, with a cutoff of 450 eV, real-space projectors, Gaussian smearing of 0.05 eV and a cube 21 Å wide, with the Coulomb kernel cut off. The PAW files are In_d, C, N_GW and H. Each energy is the difference of two self-consistent total energies, with and without the hole (ΔSCF). The hole is spherical and has no spin, and the rest of the core is frozen. The runs have no spin. The electron leaves the molecule. With a hole the bands' fillings are held, with few or no empty bands, so VASP's warnings of too few bands and of their order are expected. The energy is minimised until a step gains under 3 meV, or for at most 40 steps (twice, if those still gain over 30), in PBEsol from the ground state's orbitals, and then in each other functional from the last one's. That aims at the state which grows out of the ground state, though where the hole pulls an empty level down, electrons can drift into it. Charges are Bader's, from critic2, and count the hole's own. They're only a rough guide to a shift, since a hole makes its atom's basin swell, and the border between two atoms of one element moves easily.", "scale": "The calculation gives only differences, so each functional is made to match one measured line of each element, which no shift depends on: In 3d5/2 at 443.9 eV from the Fermi level in indium (as given by the X-Ray Data Booklet), with HSE06 made to match r²SCAN on InMe3 gas instead; C 1s at 290.84 eV in CH4 gas (as given by Wang and Chong, 2025); N 1s at 405.52 eV in NH3 gas (as given by Jana and Herbert, 2023). ", "known_errors": "Our lab check was on free molecules. r²SCAN missed 90 measured shifts between two gases or two atoms of one by 0.14 eV on average, or 7% of their mean size (HSE06 by 0.16 eV, RPBE by 0.21 eV and PBEsol by 0.17 eV), and by 0.8 at most, and had the right sign in 86 of the 86 of 0.2 eV or more. That met our own marks. It didn't cover all of this molecule's elements. The scale of In is set in a metallic crystal, and carries over to other materials less well. On such scales r²SCAN's binding energies of gases were off from measurements by -0.1 to +0.1 eV for Sn, -1.2 to -0.3 eV for Ti, -1.1 to -0.3 eV for Cr, +0.3 to +0.4 eV for Fe and +0.2 to +0.9 eV for Co (at most 0.3%), and no other element was tested. A distance between such a line and another element's has that error too, and shifts between like compounds should be surer. On the molecules by which we chose the PAW files, r²SCAN's shifts differed on average from those of all-electron PySCF, whose whole core relaxes, by 0.04 eV for In (2%; 3 molecules; 0.08 eV in the final-state part alone), 0.05 eV for C (1%; 10 molecules; 0.03 eV in the final-state part alone) and 0.04 eV for N (1%; 8 molecules; 0.02 eV in the final-state part alone). A line also depends on its structure: bonds 0.02 Å shorter moved one molecule's Hf 4f by 0.22 eV.", "lines": [{"line": "In 3d5/2", "atom": "In1", "which_is": "In bonded to 6 N", "atoms_like_it_with_itself": 1, "bond_lengths_ang": {"N": [2.25, 2.26, 2.26, 2.26, 2.27, 2.27]}, "binding_energy_eV": {"r²SCAN": 449.21, "HSE06": 449.24, "RPBE": 449.07, "PBEsol": 449.13}, "shifts": [{"from": "free InMe3's In bonded to 3 C", "eV": {"r²SCAN": -1.28, "HSE06": -1.26, "RPBE": -1.32, "PBEsol": -1.38}, "initial-state_part_in_r²SCAN_eV": -0.8, "final-state_part_in_r²SCAN_eV": -0.48}], "in_r²SCAN": {"bader_charge_without_and_with_the_hole_e": [1.8, 2.18]}}, {"line": "C 1s", "atom": "C2", "which_is": "C bonded to 3 H and C", "atoms_like_it_with_itself": 12, "bond_lengths_ang": {"H": [1.09, 1.09, 1.09], "C": [1.52]}, "binding_energy_eV": {"r²SCAN": 289.81, "HSE06": 289.82, "RPBE": 289.77, "PBEsol": 289.83}, "shifts": [{"from": "free CH4's C bonded to 4 H", "eV": {"r²SCAN": -1.03, "HSE06": -1.02, "RPBE": -1.07, "PBEsol": -1.01}, "initial-state_part_in_r²SCAN_eV": 0.0, "final-state_part_in_r²SCAN_eV": -1.03}], "in_r²SCAN": {"bader_charge_without_and_with_the_hole_e": [-0.01, -1.09], "range_of_the_like_atoms'_initial-state_shifts_from_this_one_eV": [-0.03, 0.24]}}, {"line": "C 1s", "atom": "C3", "which_is": "C bonded to H, N and 2 C", "atoms_like_it_with_itself": 6, "bond_lengths_ang": {"H": [1.1], "N": [1.45], "C": [1.52, 1.53]}, "binding_energy_eV": {"r²SCAN": 290.88, "HSE06": 290.93, "RPBE": 290.79, "PBEsol": 290.94}, "shifts": [{"from": "free CH4's C bonded to 4 H", "eV": {"r²SCAN": 0.04, "HSE06": 0.08, "RPBE": -0.05, "PBEsol": 0.1}, "initial-state_part_in_r²SCAN_eV": 1.36, "final-state_part_in_r²SCAN_eV": -1.32}], "in_r²SCAN": {"bader_charge_without_and_with_the_hole_e": [0.46, -0.69], "range_of_the_like_atoms'_initial-state_shifts_from_this_one_eV": [-0.02, 0.04]}}, {"line": "N 1s", "atom": "N4", "which_is": "N bonded to 2 C and In", "atoms_like_it_with_itself": 6, "bond_lengths_ang": {"C": [1.32, 1.45], "In": [2.26]}, "binding_energy_eV": {"r²SCAN": 402.72, "HSE06": 402.73, "RPBE": 402.61, "PBEsol": 402.86}, "shifts": [{"from": "free NH3's N bonded to 3 H", "eV": {"r²SCAN": -2.8, "HSE06": -2.79, "RPBE": -2.91, "PBEsol": -2.66}, "initial-state_part_in_r²SCAN_eV": -0.25, "final-state_part_in_r²SCAN_eV": -2.55}], "in_r²SCAN": {"bader_charge_without_and_with_the_hole_e": [-1.36, -1.23], "range_of_the_like_atoms'_initial-state_shifts_from_this_one_eV": [-0.03, 0.05]}}, {"line": "C 1s", "atom": "C5", "which_is": "C bonded to H and 2 N", "atoms_like_it_with_itself": 3, "bond_lengths_ang": {"H": [1.1], "N": [1.32, 1.32]}, "binding_energy_eV": {"r²SCAN": 291.28, "HSE06": 291.46, "RPBE": 291.04, "PBEsol": 291.21}, "shifts": [{"from": "free CH4's C bonded to 4 H", "eV": {"r²SCAN": 0.44, "HSE06": 0.62, "RPBE": 0.2, "PBEsol": 0.37}, "initial-state_part_in_r²SCAN_eV": 2.0, "final-state_part_in_r²SCAN_eV": -1.56}], "in_r²SCAN": {"bader_charge_without_and_with_the_hole_e": [1.24, -0.18]}}], "agreement_of_the_functionals": {"shifts_whose_sign_they_agree_on": 4, "shifts_whose_sign_they_disagree_on": 0, "other_shifts_within_0.1_eV_of_zero_in_one_or_more": 1, "their_mean_span": "0.20 eV, or 18% of the shifts' mean size"}, "structure": {"about": "In Å. The atoms with lines are numbered.", "atoms": ["In1 0.00 0.00 0.00", "C2 3.20 0.30 2.60", "C3 2.39 2.06 -1.59", "N4 -1.02 1.31 1.55", "C5 -1.97 0.41 1.73", "C 1.38 -1.10 3.62", "C 2.37 -0.97 2.46", "N 1.67 -0.97 1.20", "C 1.68 -2.02 0.40", "N 0.85 -2.00 -0.62", "C 0.84 -3.04 -1.63", "C 1.20 -2.45 -2.99", "C -0.52 -3.72 -1.67", "H 1.89 -1.06 4.58", "H 0.66 -0.28 3.57", "H 0.83 -2.04 3.55", "H 3.05 -1.83 2.49", "H 3.75 0.31 3.55", "H 3.92 0.39 1.79", "H 2.55 1.18 2.57", "H 2.35 -2.87 0.58", "H 1.60 -3.80 -1.37", "H 1.16 -3.21 -3.78", "H 0.50 -1.65 -3.23", "H 2.20 -2.02 -2.97", "H -1.29 -2.98 -1.89", "H -0.76 -4.18 -0.70", "H -0.56 -4.50 -2.44", "C -1.92 -2.90 2.08", "C -2.69 -1.88 1.24", "C -4.06 -1.60 1.83", "N -1.88 -0.70 1.02", "C -1.12 2.65 2.08", "C -1.48 3.64 0.98", "C 0.19 3.04 2.75", "H -1.78 -2.51 3.09", "H -2.46 -3.85 2.14", "H -0.93 -3.08 1.65", "H -2.84 -2.33 0.24", "H -3.99 -1.25 2.86", "H -4.60 -0.85 1.25", "H -4.66 -2.51 1.84", "H -2.79 0.61 2.42", "H -1.92 2.66 2.84", "H -1.52 4.66 1.36", "H -0.73 3.59 0.18", "H -2.45 3.39 0.54", "H 0.13 4.05 3.17", "H 1.00 3.02 2.02", "H 0.44 2.35 3.56", "C -3.14 1.75 -2.01", "C -2.14 0.83 -2.71", "C -2.75 -0.56 -2.90", "N -0.92 0.72 -1.95", "C 0.13 1.48 -2.20", "N 1.10 1.48 -1.31", "C 3.43 0.96 -1.80", "C 2.81 2.98 -0.45", "H -2.72 2.75 -1.90", "H -3.35 1.36 -1.01", "H -4.07 1.82 -2.56", "H -1.91 1.25 -3.70", "H -3.68 -0.51 -3.46", "H -2.06 -1.21 -3.44", "H -2.95 -1.01 -1.93", "H 0.19 2.08 -3.12", "H 2.32 2.66 -2.51", "H 4.42 1.38 -1.98", "H 3.15 0.34 -2.65", "H 3.47 0.32 -0.92", "H 2.07 3.78 -0.31", "H 2.88 2.41 0.48", "H 3.78 3.44 -0.64"]}, "run_times": ["the ground state of a molecule in VASP, in PBEsol and then RPBE and then r²SCAN and then HSE06 (73 atoms): 913 s on 16 vCPUs (AMD EPYC).", "a core hole of a molecule in VASP, in PBEsol and then RPBE and then r²SCAN and then HSE06, 5 runs (73 atoms): 594 to 792 s each on 16 vCPUs (AMD EPYC, Intel Xeon)."]}